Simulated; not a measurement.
{"film": "amorphous In–Ga oxide (In:Ga = 1:1)", "defect": "one added O", "series": "Added O atoms in amorphous In–Ga oxide (In:Ga = 1:1), from site to site", "method": "Plane-wave PAW DFT in our DFT code, at the one k-point (¼, ¼, ¼) and at the film's own fixed lattice. r²SCAN found the structures, with the middle of a smooth cutoff at 330 eV in the searches and then at 540 eV. HSE06, DD-PBE0 and HISS are single points at those structures, at 510 eV. DD-PBE0 has 1/ε∞ = 0.275 of exact exchange, by the film's calculated ε∞, and HISS is a double range-separated hybrid. An even number of electrons was relaxed without spin, and then tested for a lower magnetic state in r²SCAN, but in the hybrids only at a peroxide's saddles with a narrow gap. \"HSE06, relaxed\" is no single point, but has each structure converged again in HSE06. At each charge DFT relaxed starting structures about the site. Where a first round of those gave a form of the wanted sort, with an even number of electrons, a learned potential proposed more. The lowest form of that sort was taken, which needn't be the lowest in the cell. Where hops were searched, it then settled, step by step, into any lower minimum that it reaches with its charge kept, either over less than 0.2 eV or, if that minimum is no hop away, by a way no higher than its lowest hop. The film wasn't annealed about it. At −2 the added O is an oxide ion like the rest, and is taken to be the one that is left over when all O are matched to the perfect film's sites by the least movement. At 0 two O are bonded, as a peroxide. The first starts lay within about 3.5 Å of the chosen O, and were followed wherever they relaxed to. The charge −1, which has one hole within 4.2 Å of the added O, was searched from their forms. A single hole counts as trapped if two atoms have at least 0.45 of its spin in r²SCAN, by Hirshfeld's moments. r²SCAN tends to spread a hole, and to distort the film too little about it. It may find none where a hybrid would, and the hybrids' single points may bind one too weakly. That, or a missed form, would make the correlation energy U too low. So a hole was also relaxed in HSE06 directly, with the metals pushed back from one O near the defect, and the spin set there. It began from r²SCAN's lowest minimum, or from the form with no hole, and r²SCAN's starts may include its result. In \"HSE06, relaxed\", levels and comparisons between sites take the lower of the two forms, unless that hole went over 4.2 Å away. Where it's over 0.1 eV the lower, those comparisons leave out the other methods' values that involve this charge, as a film's means always do. They leave out those values in every method where HSE06's hole didn't stay at the defect, and r²SCAN's lies over 0.2 eV above one that spread or went elsewhere. A formation energy has the Fermi level at the same method's conduction edge, counts O from ½O₂ at rest, and has Kumagai and Oba's correction for a charge's images. A level (q/q′) is the Fermi level at which those charges' lowest forms tie. Unless they say otherwise, levels are counted from the same method's conduction edge in the perfect cell, with its atoms at rest, so a positive one is in the band. The valence edge is that cell's highest filled level, and a level under it means that the holes would rather be in the band. Two charges' forms may lie at different places, and what is calculated from both then includes the energy of that move. The edges are from a 2×2×2 mesh through Γ. Electrons that spread over more than a quarter of the atoms are the band's, and give no value. Atoms' charges and spins, lengths and harmonic wavenumbers are r²SCAN's, the last with all but the defect's own atoms held. A free energy adds the ideal gases, those atoms' modes and an O₂'s spin states, less the chosen O's three modes for each O of the film that those atoms include or replace, and no other change in the film's vibrations or edges. To see whether the glass itself had relaxed, each of r²SCAN's forms was undone and relaxed, which can miss a gain. A form one hop away wasn't, and may include one. It's the end of a hop that was recorded, and others may end lower. In, Ga and Zn count as bonded to O, F or N within 2.65, 2.35 and 2.5 Å, and to Cl within 0.35 more. Two anions are bonded within 2.1 Å, or 2.3 with Cl. A metal's count of O leaves out an added O₂. Its bond to O is broken or made if it passes that length by 0.15 Å on both sides. Coordinates are in Å from the middle of the defect's anions, or from the O that has most of a lone hole, as are a form's distances to the chosen site and to other forms. The film's change leaves out any atom that is added or taken out, with its bonds.", "film's_making": "The film is modelled by 8 cubic, periodic and stoichiometric cells of 180 atoms, with no surface and no hydrogen of their own. A learned potential cooled each from a melt, at 10 K/ps from 1,900 to 700 K, at no pressure. r²SCAN relaxed the cells to zero pressure, though a cube keeps a shear stress of about 1 GPa, and aged them: it put a vacancy (neutral, and +2) or a proton at each O, or a hydride beside each metal atom, relaxed, undid that and relaxed again, and kept any form that was over 0.04 eV lower with no O–O or metal–metal bond. A wider search can still find lower ones. A sputtered or ALD film isn't made so, and its structure may differ.", "known_errors": "At 30 sites of ten such defects in three compositions, r²SCAN's search was repeated with up to twice the starts and other random shakes. Of their 55 forms, 51 kept their energy within 0.05 eV. The other four differed by 0.3 to 0.5 eV (20 to 35% of r²SCAN's mean gap), two each way, so a search can miss a lower form. In cells four times as large, relaxed again in r²SCAN at the lower cutoff and with no new search, 55 formation energies moved by 0.13 eV, and 39 levels by 0.12 (root mean squares; both about 9% of that gap). Those of charged added O, of two holes and of two trapped electrons moved by up to 0.5. At the same structures, 16 r²SCAN levels differed in VASP by 0.04 eV, and 47 formation energies by 0.08 (root mean squares; 3 and 6% of that gap). From each method's conduction edge, 27 two-electron levels of added O, and of N, F or Cl in an O's place, lay on average 0.60 eV higher in r²SCAN than in the RPA with G₀W₀'s edge, and 0.42 higher in HSE06 (20 and 14% of G₀W₀'s gap). DD-PBE0's and HISS's differed from the RPA's by 2 and 4% of it (root mean squares).", "lab_check": "No energy or level of this defect in an amorphous film was compared with a measurement, so those and their trends with composition are unchecked. We found no sound measured energy of a peroxide of In, Ga or Zn. In crystals, the enthalpies of making Li₂O₂, SrO₂ and BaO₂ from their metals' oxides and O₂ were compared with measured ones, at 298 K and with r²SCAN's harmonic modes. HSE06's were too high by 0.29 eV for each added O (a root mean square; 49% of their size), which misses our bar of 0.2 eV, DD-PBE0's by 49%, HISS's by 41% and r²SCAN's by 27%. HSE06's changes between metals were off by 17% of the measured changes, within our bar of 50%. HSE06's gap of amorphous InGaZnO₄ is 21% under measured ones, and DD-PBE0's and HISS's are 8 to 9% over.", "cell": {"atoms": "In36 Ga36 O108", "side_Å": 13.26, "film's_density_g/cm³": 6.02}, "site": "cell 7, site 87, an O that was chosen at random, apart from its cell's others", "cell's_gap_eV": {"r²SCAN": 1.74, "HSE06": 2.77, "DD-PBE0": 3.71, "HISS": 3.72, "HSE06, relaxed": 2.83}, "calculated_static_permittivity_in_the_correction": 12.9, "charges": [{"charge": "0", "starting_structures": "54", "it_is": "a peroxide ion", "bonds": ["O–O at 1.476 Å"], "its_anions": [{"atom": "O", "its_metals_(and_how_many_O_each_has)": "Ga at 1.95 Å (6 O)", "Bader_charge_e": -0.69}, {"atom": "O", "its_metals_(and_how_many_O_each_has)": "Ga at 1.92 Å (4 O), Ga at 1.96 Å (4 O)", "Bader_charge_e": -0.75}], "from_the_chosen_site_Å": 3.03, "film's_change": {"furthest_move": "O by 0.46 Å", "bonds_broken": "1 Ga–O", "bonds_made": "2 Ga–O"}, "atoms_within_3.5_Å_xyz": "O -0.11 0.47 -0.56; O 0.11 -0.47 0.56; Ga 0.41 0.95 1.87; Ga 1.35 0.33 -1.84; Ga -0.94 -2.07 0.56; O -1.29 1.67 1.86; O 2.00 1.65 1.33; O -2.11 -1.86 -0.82; O 2.85 -0.21 -0.79; O 1.22 -1.81 -2.04; O -0.01 0.54 -3.13; In -1.53 2.90 0.20; In -1.80 1.21 -2.48; O 0.55 -0.04 3.38; O 1.85 2.27 -1.81; O -1.38 -2.10 2.36", "its_own_atoms'_wavenumbers_cm⁻¹": [899, 559, 452, 340, 229, 201], "formation_energy_eV": {"r²SCAN": 0.78, "HSE06": 0.96, "DD-PBE0": 0.95, "HISS": 0.91, "HSE06, relaxed": 0.92}, "to_add_for_a_free_energy_eV": {"against": "0.2 bar of O₂"}}, {"charge": "−1", "starting_structures": "8", "its_anions": [{"atom": "O", "its_metals_(and_how_many_O_each_has)": "Ga at 2.15 Å (5 O), In at 2.19 Å (6 O), In at 2.44 Å (6 O)", "Bader_charge_e": -0.88, "spin": 0.7}], "atoms_with_at_least_0.1_of_the_hole's_spin": [{"atom": "O", "its_metals_(and_how_many_O_each_has)": "Ga at 2.15 Å (5 O), In at 2.19 Å (6 O), In at 2.44 Å (6 O)", "Bader_charge_e": -0.88, "spin": 0.7, "is_the_defect's_own_atom": true}, {"atom": "O", "its_metals_(and_how_many_O_each_has)": "Ga at 1.86 Å (4 O), In at 2.09 Å (6 O), In at 2.11 Å (6 O)", "Bader_charge_e": -1.18, "spin": 0.21, "from_the_first_Å": 2.36, "is_the_defect's_own_atom": false}], "from_the_chosen_site_Å": 6.6, "film's_change": {"furthest_move": "Ga by 0.32 Å"}, "atoms_within_3.5_Å_xyz": "O 0.00 0.00 0.00; Ga 1.07 1.14 -1.48; In 0.71 1.29 1.63; O -2.20 0.84 -0.17; In -2.05 -1.24 -0.48; O 1.99 1.76 0.00; O -0.60 1.07 -2.48; O 1.98 -0.68 1.82; In 0.54 -2.23 1.59; O -1.33 0.70 2.49; O 1.77 -0.35 -2.34; O -0.86 -2.12 -2.00; O -1.45 -2.55 1.01; O 1.59 -3.01 -0.10; Ga -2.98 0.74 1.52", "formation_energy_eV": {"r²SCAN": -0.16, "HSE06": 0.1, "DD-PBE0": -0.31, "HISS": -0.35, "HSE06, relaxed": 0.06}, "of_which_the_images'_correction_in_r²SCAN_eV": 0.1, "the_hole_as_it_relaxed_in_HSE06_directly,_with_that_method's_lengths_and_spins": {"its_anions": [{"atom": "O", "its_metals_(and_how_many_O_each_has)": "Ga at 2.16 Å (5 O), In at 2.18 Å (6 O), In at 2.53 Å (6 O)", "spin": 0.79}], "atoms_with_at_least_0.1_of_the_hole's_spin": [{"atom": "O", "its_metals_(and_how_many_O_each_has)": "Ga at 2.16 Å (5 O), In at 2.18 Å (6 O), In at 2.53 Å (6 O)", "spin": 0.79, "is_the_defect's_own_atom": true}, {"atom": "O", "its_metals_(and_how_many_O_each_has)": "Ga at 1.85 Å (4 O), In at 2.08 Å (6 O), In at 2.10 Å (6 O)", "spin": 0.14, "from_the_first_Å": 2.39, "is_the_defect's_own_atom": false}], "from_the_chosen_site_Å": 6.64, "from_the_other_charges'_forms_Å": {"0": 6.8, "−2": 0.3}, "film's_change": {"furthest_move": "Ga by 0.28 Å"}, "formation_energy_eV": {"HSE06, relaxed": 0.06}}}, {"charge": "−2", "starting_structures": "39", "it_is": "an oxide ion", "its_anions": [{"atom": "O", "its_metals_(and_how_many_O_each_has)": "Ga at 2.09 Å (5 O), In at 2.16 Å (6 O), In at 2.23 Å (6 O), In at 2.41 Å (6 O)", "Bader_charge_e": -1.29}], "from_the_chosen_site_Å": 6.7, "film's_change": {"furthest_move": "Ga by 0.51 Å", "move_over_0.5_Å": "1 Ga"}, "atoms_within_3.5_Å_xyz": "O 0.00 0.00 0.00; Ga 0.93 1.20 -1.43; In 0.55 1.42 1.54; In -1.99 -0.86 -0.53; In 0.46 -1.91 1.40; O 1.88 1.94 -0.03; O 2.01 -0.51 1.82; O -0.74 1.19 -2.47; O -2.60 1.13 -0.25; O -1.55 -2.33 0.90; O -1.52 0.94 2.40; O 1.70 -0.15 -2.47; O -0.94 -1.95 -2.08; O 1.55 -2.81 -0.20; Ga 0.57 -2.93 -1.68", "its_own_atoms'_wavenumbers_cm⁻¹": [486, 370, 324], "highest_filled_Kohn–Sham_level,_where_it's_over_the_valence_edge_and_lies_at_the_defect,_from_the_conduction_edge_eV": {"r²SCAN": -1.05, "HSE06": -2.07, "DD-PBE0": -3.0, "HISS": -2.99, "HSE06, relaxed": -2.11}, "formation_energy_eV": {"r²SCAN": -0.95, "HSE06": -0.95, "DD-PBE0": -1.75, "HISS": -1.75, "HSE06, relaxed": -1.01}, "of_which_the_images'_correction_in_r²SCAN_eV": 0.43, "to_add_for_a_free_energy_eV": {"against": "0.2 bar of O₂", "100 °C": 0.38, "250 °C": 0.52}}], "between_the_charges'_forms_in_r²SCAN_Å": {"0 and −1": 6.7, "0 and −2": 6.9, "−1 and −2": 0.2}, "levels_from_the_conduction_edge_eV": {"(0/−2)": {"r²SCAN": -0.87, "HSE06": -0.96, "DD-PBE0": -1.35, "HISS": -1.33, "HSE06, relaxed": -0.97}, "(0/−1)": {"r²SCAN": -0.94, "HSE06": -0.86, "DD-PBE0": -1.26, "HISS": -1.26, "HSE06, relaxed": -0.86}, "(−1/−2)": {"r²SCAN": -0.79, "HSE06": -1.05, "DD-PBE0": -1.44, "HISS": -1.4, "HSE06, relaxed": -1.07}}, "those_levels_over_the_valence_edge_eV": {"(0/−2)": {"r²SCAN": 0.87, "HSE06": 1.82, "DD-PBE0": 2.36, "HISS": 2.39, "HSE06, relaxed": 1.86}, "(0/−1)": {"r²SCAN": 0.8, "HSE06": 1.91, "DD-PBE0": 2.45, "HISS": 2.46, "HSE06, relaxed": 1.96}, "(−1/−2)": {"r²SCAN": 0.95, "HSE06": 1.72, "DD-PBE0": 2.27, "HISS": 2.32, "HSE06, relaxed": 1.75}}, "correlation_energy_U,_the_second_electron's_level_less_the_first's_eV": {"r²SCAN": 0.14, "HSE06": -0.19, "DD-PBE0": -0.17, "HISS": -0.14, "HSE06, relaxed": -0.21}, "stablest_of_these_charges_at_the_conduction_edge,_before_any_hop": {"r²SCAN": "−2", "HSE06": "−2", "DD-PBE0": "−2", "HISS": "−2", "HSE06, relaxed": "−2"}, "those_methods_agree_on_it": true, "note_on_the_runs": "A run of rough relaxations has up to four, with the time of all and the steps of the longest.", "run_times": ["rough r²SCAN relaxations of a search, in our DFT code, 36 runs (180 to 181 atoms): 115 to 2,354 s each on 4 vCPUs (AMD EPYC, Intel Xeon).", "relaxations with a learned potential, and not DFT, 2 runs (181 atoms): 7 to 9 s each on one shared H100.", "r²SCAN relaxation and single point, in our DFT code, 3 runs (181 atoms): 275 to 771 s each on 8 vCPUs (AMD EPYC, Intel Xeon).", "single points in HSE06, DD-PBE0, HISS, with the search for lower states, in our DFT code, 3 runs (181 atoms): 50 to 93 s each on one H100.", "HSE06 relaxation and single point, in our DFT code, 4 runs (181 atoms): 24 to 55 s each on one H100.", "r²SCAN force constants by finite differences, in our DFT code, 3 runs (180 to 181 atoms): 307 to 1,224 s each on 8 vCPUs (AMD EPYC, Intel Xeon).", "the molecule O₂ in each method, in our DFT code (2 atoms): 256 s on 8 vCPUs (AMD EPYC).", "rough r²SCAN relaxations of a search, in our DFT code (180 atoms): 55 s on 8 vCPUs (AMD EPYC).", "r²SCAN relaxation and single point, in our DFT code (180 atoms): 15 s on one H200.", "single points in HSE06, DD-PBE0, HISS, with the search for lower states, in our DFT code (180 atoms): 53 s on one H200.", "HSE06 relaxation and single point, in our DFT code (180 atoms): 26 s on one H200.", "single points in r²SCAN, HSE06, DD-PBE0, HISS, with the search for lower states, in our DFT code (180 atoms): 165 s on one H100.", "single points in HSE06, with the search for lower states, in our DFT code (180 atoms): 39 s on one H200."]}